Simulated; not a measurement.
{"formula": "Sr2FeHfO6", "space_group": "C2/m", "property": "orbital make-up of the electronic states", "method": {"name": "r²SCAN+U (U = 2.5 eV on Fe), with Löwdin's projections of the states", "program": "our DFT code", "known_error": "In our tests on eleven compounds of Cr to Ni, VASP's U, which acts on other orbitals than our DFT code's, gave the d states 1 to 9 points more of the valence edge, in one made the lowest empty state another band's, and moved the d states' centre up by up to 0.4 eV and the anion's p down by up to 0.6 in the five where those were compared, while another choice of orbitals often changes a share by 10 to 60% of itself."}, "notes": ["Our DFT code projects the states on free atoms' orbitals, made orthogonal by Löwdin's method, and our own script averages over energy, so counts and shares are approximate.", "A shell's centre is the mean energy of the middle 80% of its filled states, over all its element's atoms, and its marks are the means around their 10% and 90% points. Its count includes its share of the bonds, so a formally empty shell has one too.", "What a shell has below the lowest energy that is counted, as in the 2s bands of N, O and F, is left out, so its count can be short.", "Energies are from the Fermi level, and states are counted down to −12 eV. A shell may have gaps between its marks, so its centre is a mean and needn't be a level. Weight in a distant band can pull a mark far out, and the centre too.", "The U lowers the filled states of the shell that it acts on and raises the empty ones, so these figures depend on its size.", "Densities of states are of both spins, and are converged to about 5%, except beside narrow peaks and in dips. Those at the Fermi level are averaged over about 0.1 eV, so beside a steep edge they take in its tail.", "The rest of the states lies in shells that aren't named, such as most elements' outer s, or in no orbital, as between the atoms. Most metals' empty p shells aren't projected on, so their neighbours' counts and shares take in part of that weight.", "The empty d shell of Sr is projected on for the shares, and not for the counts.", "The d shell of Sr is wide enough to take in part of the neighbours' states, so its weight at the Fermi level can be too high.", "These states are calculated without spin–orbit coupling, which would split Hf 5d.", "The remaining notes are on the crystal's structure and ground state.", "r²SCAN+U can choose the wrong magnetic order, or give one to a crystal that really has none."], "caution": "The crystal's structure or ground state is in some doubt; see the notes after the results.", "values": {"filled_shells": {"Fe 3d": {"electrons_per_atom": 5.6, "centre_eV": -6.0, "lower_mark_eV": -7.0, "upper_mark_eV": -2.3}, "Hf 5d": {"electrons_per_atom": 1.8, "centre_eV": -3.54, "lower_mark_eV": -5.2, "upper_mark_eV": -2.0}, "O 2p": {"electrons_per_atom": 5.1, "centre_eV": -2.57, "lower_mark_eV": -4.9, "upper_mark_eV": -1.0}}, "states_at_the_fermi_level_per_eV_per_atom": 0.036, "mean_states_per_eV_per_atom_in_ranges_from_the_fermi_level": {"−1.5 to 0 eV": 0.58, "−0.3 to 0 eV": 0.11, "0 to 0.3 eV": 0.072, "0 to 1.5 eV": 0.067}, "shares_at_the_fermi_level_percent": {"O 2p": 68, "Fe 3d": 22, "Hf 5d": 3, "the rest": 6}, "states_at_the_fermi_level_per_eV_per_atom_of_its_element": {"Sr 4d": 0.001, "Fe 3d": 0.079, "Hf 5d": 0.011, "O 2p": 0.041}}, "structure": {"cell": {"a": 9.769, "b": 5.612, "c": 9.728, "beta": 109.34}, "sites": [["Sr", "4i", 0.122, 0, 0.3776], ["Sr", "4i", 0.3752, 0, 0.1301], ["Fe", "2a", 0, 0, 0], ["Fe", "2d", 0, 0.5, 0.5], ["Hf", "4i", 0.2537, 0, 0.7529], ["O", "4i", 0.1558, 0, 0.9037], ["O", "4i", 0.3672, 0, 0.6022], ["O", "8j", 0.1019, 0.2384, 0.1336], ["O", "8j", 0.117, 0.2529, 0.6325]], "relaxed_in": "r²SCAN+U (U = 2.5 eV on Fe)", "starting_structure": "a calculated one from the Materials Project"}, "ground_state": {"method": "r²SCAN+U", "program": "our DFT code", "energy_above_hull_meV_per_atom": 49, "magnetic_order": "antiferromagnetic"}, "notes_on_the_results": {"notes": ["Within 1.5 eV of the Fermi level the density of states, per eV and atom and averaged over about 0.1 eV, is highest (1.30) at −1.40 eV. It stays above half of that from −2.33 to −0.83 eV, which reaches beyond those 1.5 eV. Within 1.5 eV of the Fermi level it is lowest (0.000) at +1.25 eV.", "The remaining notes are on the crystal's structure and ground state.", "The electrons with a U may settle in several states, and this is the lowest that a search found in this cell.", "The crystal comes out as a metal with its U, which suits insulators: a U favours moments, and an order of charges or orbitals that would open a gap can be missed."]}, "run_times": {"this_property": ["Our DFT code, r²SCAN+U single point with density of states, 2 runs (40 atoms, 112 k-points, 588-point k-mesh for the density of states, spin-polarised): 7.9 to 8.4 min each on 16 vCPUs (AMD EPYC).", "Of these, the runs added for the analysis of the shells (methods run: r²SCAN+U) used 2.3 vCPU-hours.", "Of these, the runs added for the analysis of the Fermi level (methods run: r²SCAN+U) used 2.1 vCPU-hours.", "A calculation may also rest on runs that weren't added for it."]}}